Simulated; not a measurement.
{"formula": "C5H6Br2S5", "space_group": "P-1", "property": "spin–orbit splittings at the band edges", "method": {"name": "r²SCAN with spin–orbit coupling", "program": "dft", "known_error": "In our tests on 11 semiconductors with no atom heavier than tellurium, r²SCAN's split-off energies were typically 5% under the measured ones (in Carrier and Wei, arXiv:cond-mat/0403409), while its gaps are usually too narrow, and its spin splittings have had only one test against measurement (Sakano et al., arXiv:1205.3005)."}, "notes": ["The bands, and so the gap, were made self-consistent with spin–orbit coupling, with no atom moved.", "The crystal has an inversion, which with time reversal keeps every level twofold, so no band's spins are split.", "Coordinates of k are in the reciprocal axes of the conventional cell."], "caution": "The crystal's structure or ground state is in some doubt; see the notes after the results.", "structure": {"cell": {"a": 6.886, "b": 8.259, "c": 10.577, "alpha": 68.6, "beta": 86.91, "gamma": 89.29}, "sites": [["C", "2i", 0.0834, 0.2481, 0.4978], ["C", "2i", 0.2499, 0.0027, 0.9933], ["C", "2i", 0.2813, 0.131, 0.7326], ["C", "2i", 0.2914, 0.9549, 0.7662], ["C", "2i", 0.3074, 0.6326, 0.7442], ["H", "2i", 0.0354, 0.6766, 0.4799], ["H", "2i", 0.0486, 0.1098, 0.5396], ["H", "2i", 0.1143, 0.2876, 0.3886], ["H", "2i", 0.1606, 0.6038, 0.7912], ["H", "2i", 0.3302, 0.57, 0.6699], ["H", "2i", 0.4173, 0.5872, 0.8197], ["S", "2i", 0.2303, 0.9749, 0.1641], ["S", "2i", 0.2519, 0.201, 0.8675], ["S", "2i", 0.2683, 0.8311, 0.939], ["S", "2i", 0.3057, 0.2873, 0.5686], ["S", "2i", 0.3372, 0.8613, 0.6459], ["Br", "2i", 0.2174, 0.291, 0.1222], ["Br", "2i", 0.2419, 0.6516, 0.245]], "relaxed_in": "r²SCAN+rVV10", "starting_structure": "a measured one from the Crystallography Open Database"}, "values": {"r²SCAN_gap_without_the_coupling_eV": 1.63, "r²SCAN_gap_with_the_coupling_eV": 1.63, "valence_top_at": "near k = (0.13, −0.29, 0.17)", "conduction_bottom_at": "zone-boundary point k = (0, 0.5, 0)", "valence_spin_splitting_meV": 0, "valence_spin_splitting_coefficient_α_eV_Å": 0, "conduction_spin_splitting_meV": 0, "conduction_spin_splitting_coefficient_α_eV_Å": 0}, "ground_state": {"method": "r²SCAN+rVV10", "program": "dft", "energy_above_hull_meV_per_atom": 149, "magnetic_order": "none"}, "notes_on_the_results": {"notes": ["Without the coupling, neither edge is a threefold level that lies clear of the other bands, so no split-off energy is given.", "The remaining notes are on the crystal's structure and ground state.", "In our tests on crystals of molecules, so narrow a gap in r²SCAN+rVV10 was typically 25 to 40% narrower than HSE06's, which may itself be too narrow."]}, "run_times": {"this_property": ["r²SCAN single point, 2 runs (36 atoms): 7 s (24 k-points) and 13 s (72 k-points) on 16 vCPUs (AMD EPYC).", "r²SCAN single point with band energies, 3 runs (36 atoms, 24 k-points): from 8 s (bands at 15 k-points) to 20 s (bands at 79 k-points) on 16 vCPUs, summing to 43 s.", "r²SCAN+SOC single point with band energies (36 atoms, 24 k-points, with a search for the band edges over many further k-points): 27 s on 16 vCPUs (AMD EPYC).", "Together these used 24 vCPU-minutes."]}}